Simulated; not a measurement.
{"formula": "KOH", "space_group": "P2_1/c", "property": "relaxed structure and formation energy", "method": {"name": "r²SCAN", "program": "dft", "known_error": "On oxides and halides in our tests, it missed measured formation enthalpies by 0.07 eV per atom and volumes by 1% on average. Its competing phases and elements may have used one too. Put on one zero, their energies agreed within 0.13 meV per atom in nine of ten, but about one magnetic run in fifty ended in another state."}, "notes": ["The hull is built from a list of measured and predicted phases of these elements, in the same method. Most of those were relaxed by a learned potential and then loosely by DFT, which in a few left the potential's cell as it was.", "The formation energy leaves out zero-point energy, which matters with so much hydrogen.", "The formation energy is relative to bcc K, O₂ molecules and H₂ molecules.", "The gap in r²SCAN is typically 20 to 30% too narrow, by our tests."], "values": {"formation_energy_eV_per_atom": -1.441, "energy_above_hull_meV_per_atom": 0, "cohesive_energy_eV_per_atom": 3.45, "band_gap_eV": 4.56, "gap_is_direct": false, "least_direct_gap_eV": 4.58, "density_g_per_cm3": 2.29, "volume_Å3_per_atom": 13.58, "magnetic_order": "none", "dimensions_of_bonding": 3, "is_polar": false, "nearest_neighbours_Å": {"O–H": 0.97, "K–O": 2.67}, "neighbours": {"K": "7 O at 2.67 to 3.26 Å", "O": "1 H at 0.97 Å and 7 K at 2.67 to 3.26 Å", "H": "1 O at 0.97 Å, facing 1 O at 2.00 Å (O–H···O 177°)"}, "shortest_distances_of_other_pairs_Å": {"K–K": 3.53}, "lowest_mixture_of_other_formulas": [{"formula": "KOH·H2O", "space_group": "P2_1/c", "share_of_atoms": 0.667, "formation_energy_eV_per_atom": -1.302, "structure_is_from": "the Materials Project"}, {"formula": "K2O", "space_group": "Fm-3m", "share_of_atoms": 0.333, "formation_energy_eV_per_atom": -1.167, "structure_is_from": "the Materials Project"}], "energy_above_that_mixture_meV_per_atom": -184}, "measured": ["Measured at an unlisted temperature: a = 5.903 Å, b = 3.942 Å, c = 7.922 Å and β = 113.95° (Mach et al., Zeitschrift für anorganische und allgemeine Chemie 553, 187, 1987; COD 1538672). That crystal had deuterium in place of hydrogen. The relaxed volume is 3.2% smaller. In the measured cell, the relaxed fractional coordinates put every atom within 0.20 Å of its measured place.", "Measured on KOH (P21/m): cohesive energy 980.82 kJ/mol (298 K).", "Measured on KOH (P21/m): cohesive energy 980.82 kJ/mol (enthalpy of atomisation at 298.15 K).", "Measured on KOH (P21/m): density 2.06 g/cm³ (298 K).", "Measured on KOH (α, P21/m): density 2.12 g/cm³ (298 K).", "Measured on KOH (P21/m): formation enthalpy -424.8 kJ/mol (298 K).", "Measured on KOH (P21/m): formation enthalpy -427 kJ/mol (298 K).", "Measured: volume 14.04 Å³/atom (diffraction)."], "structure": {"cell": {"a": 5.607, "b": 3.966, "c": 7.843, "beta": 110.81}, "sites": [["K", "4e", 0.2202, 0.2486, 0.4307], ["O", "4e", 0.2889, 0.7309, 0.1992], ["H", "4e", 0.4319, 0.6128, 0.733]], "relaxed_in": "r²SCAN", "before_relaxation": {"source": "a measured one, of the deuterated compound, from the Crystallography Open Database", "space_group": "P2_1/c", "cell": {"a": 5.903, "b": 3.942, "c": 7.922, "beta": 113.95}, "sites": [["K", "4e", 0.205, 0.243, 0.441], ["O", "4e", 0.266, 0.736, 0.211], ["H", "4e", 0.431, 0.639, 0.737]]}}, "notes_on_the_results": {"notes": ["DFT reaches this structure both by itself and after a learned potential has taken the relaxation's first steps. No distortion of lower symmetry was looked for, except any that an order of spins or orbitals brings, so the crystal may be unstable against one.", "The strongest bonds, judged by their lengths, form a three-dimensional network, which would be layers without the K–O bonds of 3.21 Å or more.", "Another structure of this formula, one from the Materials Project in space group Cmc2_1, is level with the crystal, and has nearly the same volume.", "The relaxed crystal is itself among the listed phases, one from the Materials Project, and the Materials Project or the COD lists a sample in its space group.", "No moments survive from a start with parallel spins.", "The band gap is indirect, from the zone-boundary point k = (0.5, 0, 0) to Γ. The least direct gap lies at Γ. Here k is in the reciprocal axes of the conventional cell."]}, "run_times": {"relaxation_and_ground_state": ["r²SCAN single point, 3 runs (12 atoms): from 7 s (50 k-points, spin-polarised) to 9 s (240 k-points) on 4 vCPUs (AMD EPYC), summing to 24 s.", "r²SCAN relaxation, 3 runs (12 atoms): from 10 s (36 k-points, 6 steps) to 16 s (60 k-points, 12 steps) on 4 vCPUs (AMD EPYC), summing to 37 s.", "r²SCAN single point with band energies (12 atoms, 60 k-points, bands at 135 k-points): 6 s on 16 vCPUs (AMD EPYC).", "r²SCAN single point with band energies (12 atoms, 60 k-points, bands at 22 k-points): 7 s on 4 vCPUs (AMD EPYC).", "Together these used 6.1 vCPU-minutes."]}}